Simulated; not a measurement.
{"formula": "Sr2Co2O5", "space_group": "C2", "property": "magnetic ordering temperature, exchange couplings and magnons", "method": {"name": "r²SCAN linear response, with a classical Monte Carlo", "program": "The DFT code and UppASD 6.0.2"}, "notes": ["The spins are turned slightly, with all the electrons free to relax, and the energy is mapped on E = −Σ J e·e over pairs of unit vectors, so a positive J favours parallel spins.", "The magnons are from linear spin-wave theory without anisotropy.", "The response leaves out the U with which the crystal was relaxed.", "The Curie–Weiss temperature is much rougher than an ordering temperature, and can have the wrong sign where couplings compete.", "A coupling's neighbours are the number of such pairs that an atom of its first site has, on average.", "With the same couplings, quantum spins S would have mean-field and Curie–Weiss temperatures (S + 1)/S times as large as these classical ones.", "An element's sites are numbered as they come in the structure.", "The remaining notes are on the crystal's structure and ground state.", "In our tests on oxides, the gap in r²SCAN with a U missed measured ones by 0.5 eV on average, and was about as often too wide as too narrow.", "r²SCAN+U can choose the wrong magnetic order, or give one to a crystal that really has none."], "caution": "The crystal's structure or ground state is in some doubt; see the notes after the results.", "structure": {"cell": {"a": 9.701, "b": 5.535, "c": 5.575, "beta": 123.34}, "sites": [["Sr", "2a", 0, 0, 0], ["Sr", "2b", 0, 0.4934, 0.5], ["Co", "4c", 0.2294, 0.5081, 0.2076], ["O", "2a", 0, 0.4942, 0], ["O", "4c", 0.1796, 0.1844, 0.4776], ["O", "4c", 0.2061, 0.7581, 0.9233]], "relaxed_in": "r²SCAN+U (U = 2.3 eV on Co)", "starting_structure": "a calculated one from the Alexandria database"}, "values": {"neel_temperature_K": 423, "mean_field_temperature_K": 713, "curie_weiss_temperature_K": -796, "model_keeps_the_order": true, "magnon_bandwidth_meV": 102, "fastest_magnon_speed_km_per_s": 37, "slowest_magnon_speed_km_per_s": 22, "mean_spins_with_what_they_induce_μB": {"Co": 3.66}, "chief_couplings": [{"pair": "Co–Co", "distance_Å": 3.72, "neighbours": 1, "spins": "opposed", "J_meV": -68.7}, {"pair": "Co–Co", "distance_Å": 3.77, "neighbours": 2, "spins": "opposed", "J_meV": -50.5}, {"pair": "Co–Co", "distance_Å": 4.13, "neighbours": 2, "spins": "opposed", "J_meV": -12.4}, {"pair": "Co–Co", "distance_Å": 5.58, "neighbours": 2, "spins": "parallel", "J_meV": -3.6}, {"pair": "Co–Co", "distance_Å": 5.58, "neighbours": 4, "spins": "parallel", "J_meV": -0.7}, {"pair": "Co–Co", "distance_Å": 5.7, "neighbours": 2, "spins": "parallel", "J_meV": -2.0}, {"pair": "Co–Co", "distance_Å": 5.7, "neighbours": 2, "spins": "parallel", "J_meV": -0.9}, {"pair": "Co–Co", "distance_Å": 7.86, "neighbours": 4, "spins": "parallel", "J_meV": 1.4}]}, "measured": ["Measured on SrCoO2.5 (Ima2): Néel temperature 537 K (by differential scanning calorimetry, on a polycrystal)."], "ground_state": {"method": "r²SCAN+U", "program": "dft", "energy_above_hull_meV_per_atom": 58, "magnetic_order": "antiferromagnetic"}, "notes_on_the_results": {"notes": ["In this calculation it is an insulator. The moments on O2 (0.31 μB) and O3 (0.10 μB) count as induced, and not as spins. Induced moments are by Hirshfeld's partitioning.", "All of one atom's couplings add up to: Co +184 meV. In such a sum each counts as positive where it favours this order. The model fades them out between 7 and 14 Å, and each sum is of the faded ones, though the chief couplings are given whole. In the model, parallel spins lie 195 meV per spin above this order, with the structure held.", "In the model this order is stable against every small turn, so no spiral, canting or other order lies lower.", "The response is on a k-mesh of 162 points, with a smearing of 0.05 eV.", "The remaining notes are on the crystal's structure and ground state.", "Another structure of this formula, one from the Materials Project in space group Pnma, lies 57 meV per atom below the crystal."]}, "run_times": {"this_property": ["r²SCAN single point (9 atoms, 5×5×5 k-mesh, spin-polarised, light settings): 96 s on 4 vCPUs (Intel Xeon).", "r²SCAN single point with exchange couplings (9 atoms, 162 k-points, spin-polarised): 3.0 min on 16 vCPUs (Intel Xeon).", "UppASD, classical Heisenberg Monte Carlo temperature scan with the model's ground state and spin waves (2 spins and 180 couplings per cell, supercells of some thousands of spins): 2.1 min on 2 vCPUs (AMD EPYC).", "Together these used 58 vCPU-minutes."]}}